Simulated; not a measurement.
{"material": "amorphous Zr₆₇Ti₂₅Ta₈ oxide", "nominal_atomic_percent": {"O": 67.11, "Ta": 2.63, "Ti": 8.22, "Zr": 22.04}, "how_its_cells_were_made": "The learned potential PET-MAD-S 1.6 cooled 6 melts of about 99 atoms (starting temperature 3500 to 3900 K) at 77 to 87 K/ps, with its pressure corrected to DFT's, to 45% of their starting temperature, and then to 300 K in a few ps. VASP, in r²SCAN+rVV10 without spin, then relaxed each glass's atoms and volume at 0 K. Springs kept the hot anions from pairing. So fast a quench leaves more disorder than a real glass has, and the composition may really crystallise or unmix.", "cell": "Number 4 of 6. One cell's values scatter about the glass's.", "atoms_in_the_cell": {"O": 67, "Ta": 2, "Ti": 9, "Zr": 22}, "structure": {"method": "A learned potential's quench, last relaxed in r²SCAN+rVV10 by our DFT code.", "cubic_cell_side_angstrom": 10.529, "positions_angstrom": {"O": [[2.0, 8.69, 1.02], [1.51, 3.3, 2.96], [4.8, 3.64, 9.71], [9.85, 0.74, 1.06], [9.61, 3.58, 0.76], [1.38, 8.43, 3.66], [8.94, 8.69, 7.67], [3.58, 8.62, 9.65], [8.98, 6.35, 0.36], [7.24, 9.48, 2.0], [9.77, 2.28, 3.82], [4.34, 6.06, 9.85], [2.75, 3.29, 5.43], [6.83, 1.03, 0.52], [1.92, 5.36, 4.2], [1.54, 2.72, 9.1], [4.19, 8.93, 4.23], [9.02, 2.91, 8.93], [0.87, 4.81, 6.49], [7.65, 5.54, 2.54], [3.93, 1.11, 8.66], [9.73, 4.93, 4.36], [1.47, 0.4, 4.04], [9.48, 10.19, 3.5], [1.91, 0.77, 1.43], [7.06, 4.77, 9.93], [6.64, 8.47, 4.16], [9.11, 7.61, 3.76], [6.19, 1.7, 6.04], [5.86, 7.04, 1.66], [8.94, 5.41, 7.87], [8.62, 0.42, 5.85], [3.53, 0.76, 6.08], [4.49, 6.47, 7.22], [4.74, 9.42, 1.34], [3.45, 3.91, 7.69], [0.39, 5.92, 2.2], [4.72, 3.54, 2.93], [9.91, 8.48, 1.39], [4.21, 8.98, 6.75], [6.69, 9.25, 6.67], [0.64, 7.88, 8.77], [3.66, 6.03, 2.38], [6.83, 0.49, 3.79], [4.16, 1.4, 0.62], [6.63, 6.93, 8.55], [8.82, 3.32, 6.21], [2.19, 6.13, 0.43], [0.29, 5.32, 9.5], [4.71, 5.99, 4.76], [2.73, 3.75, 0.97], [6.52, 1.57, 8.44], [2.2, 7.36, 5.9], [1.96, 9.63, 7.38], [6.75, 4.25, 4.6], [10.01, 7.06, 6.15], [2.16, 5.98, 8.1], [7.47, 2.7, 2.62], [4.48, 0.96, 3.36], [1.1, 0.02, 9.5], [7.72, 8.67, 10.3], [0.67, 1.86, 6.2], [0.1, 9.55, 5.89], [5.84, 9.75, 9.06], [9.56, 0.58, 8.38], [6.43, 4.43, 7.27], [7.39, 6.8, 5.88]], "Ta": [[7.75, 4.92, 6.11], [8.93, 4.68, 9.76]], "Ti": [[5.7, 5.37, 8.8], [6.36, 9.82, 0.31], [10.22, 0.71, 4.9], [0.15, 9.59, 7.93], [0.19, 6.09, 7.61], [5.52, 9.74, 3.2], [5.32, 1.99, 9.81], [2.05, 5.06, 2.24], [7.29, 8.55, 8.49]], "Zr": [[0.71, 9.83, 2.28], [5.4, 7.72, 5.66], [5.97, 2.28, 4.12], [0.42, 7.13, 0.29], [5.23, 0.27, 7.17], [8.08, 7.51, 1.9], [8.53, 8.66, 5.5], [0.7, 3.51, 4.88], [2.53, 2.15, 7.15], [2.91, 10.4, 10.4], [0.44, 6.79, 4.37], [10.43, 1.71, 9.9], [3.94, 7.38, 0.86], [2.65, 4.48, 9.58], [3.06, 5.3, 6.11], [8.99, 4.07, 2.67], [2.94, 7.84, 7.95], [3.13, 2.15, 2.32], [5.55, 5.4, 3.04], [8.17, 1.79, 7.28], [2.39, 9.48, 5.29], [8.23, 0.82, 2.26]]}}, "density": {"method": "The volume that VASP's r²SCAN+rVV10 gave after the learned potential's quench.", "known_error": "It was 4% from the measured density (root mean square) in 45 oxide glasses and dense films.", "g_per_cm3": 5.51}, "thermal_conductivity": {"method": "Calculated by the harmonic theory of Allen and Feldman, in r²SCAN+rVV10 without spin, by our plane-wave PAW DFT code. That relaxed the cell's atoms again at its volume, to 0.003 eV/Å, and found its force constants by perturbation theory, at 500 eV and Γ. They were interpolated to 4×4×4 wavevectors, with the long-ranged forces of the Born charges. A mode's diffusivity sums its couplings to the others by the heat flux, and we gave that sum's delta function a Gaussian's standard deviation of 1.2 meV, which is four spacings of the lower half of the modes. The modes have Bose–Einstein statistics, and the structure is frozen at every temperature. Anharmonicity, the long free paths of sound waves, any electrons' heat and a film's interfaces are left out.", "known_error": "It usually reads low, and it failed its check on films. For about 55 bulk oxide glasses at room temperature, it gave a median 0.8 of the measured value, and 0.65 to 1.1 for eight in ten. About a quarter of those were measured as diffusivities, which we multiplied by our own heat capacities. For 19 oxide and nitride films the median was 0.8 too, but that range was 0.5 to 1.6, and it predicted the changes between one laboratory's films no better than assuming none. In–Zn and In–Ga–Zn oxides read 0.45 to 0.75, and no oxide of Hf or Zr could be checked. Other temperatures are nearly unchecked, and the cold values can be much lower still, as Si₃N₄'s was at 100 K.", "at_300_k_w_per_m_k": 1.09, "along_x_y_and_z_at_300_k_w_per_m_k": [1.03, 1.14, 1.1], "by_temperature_w_per_m_k": {"100 K": 0.479, "150 K": 0.711, "200 K": 0.882, "250 K": 1.0, "300 K": 1.09, "400 K": 1.2, "500 K": 1.26, "600 K": 1.29}}, "dielectric_response": {"method": "Perturbation theory in r²SCAN+rVV10 by our DFT code, on a shifted 2×2×2 mesh, with the ions' part from the harmonic modes at Γ. One soft mode can dominate that part in a cell.", "known_error": "These weren't themselves checked against measurements. In 356 oxide cells both constants were a median 2% above those of a method in VASP, whose static constant erred by about 25% against measured oxides. That one was 1.6 to 1.8 times too high for five of nine films with much La or Zr, and only 0.4 to 0.6 of the four highest measured constants, those of Nb₂O₅, SrTa₂O₆, LaLuO₃ and a bismuth borate.", "electronic_dielectric_constant": 5.14, "static_dielectric_constant": 24.7, "mean_born_charges_e": {"O": -2.61, "Ta": 6.35, "Ti": 5.0, "Zr": 5.31}}, "run_times": ["r²SCAN+rVV10 relaxation, perturbation theory with a field and Allen–Feldman sums in our DFT code (100 atoms): 521 s on 16 vCPUs (AMD EPYC)."]}